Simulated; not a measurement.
{"formula": "Na2SrGeS4", "space_group": "R3c", "property": "relaxed structure and ground state", "method": {"name": "PBE+D3", "program": "dft", "in_general": "The crystal is relaxed with density functional theory in a plane-wave PAW code, using PBE+D3, with spin. That is PBE, a GGA functional, with the D3(BJ) correction for dispersion forces. DFT starts from a learned potential's guess (PET-MAD or PET-OMat) where that lies near the starting structure, and from the starting structure too where the guess goes far. A few collinear magnetic orders are tried wherever a moment survives, and the relaxation keeps the starting symmetry unless such an order lowers it. All this is at 0 K, for perfectly ordered crystals, without zero-point energy, spin–orbit coupling or a Hubbard U."}, "structure": {"cell": {"a": 23.344, "c": 6.898}, "sites": [["Na", "18b", 0.0062, 0.4644, 0], ["Na", "18b", 0.0674, 0.3576, 0.8146], ["Sr", "18b", 0.1449, 0.0091, 0.2744], ["Ge", "18b", -0.0003, 0.1898, 0.7763], ["S", "18b", 0.0022, 0.2547, 0.5304], ["S", "18b", 0.0074, 0.1033, 0.6784], ["S", "18b", 0.0761, 0.2526, 0.9924], ["S", "18b", 0.1866, 0.4257, 0.6136]], "relaxed_in": "PBE+D3", "starting_structure": "a measured one from the Crystallography Open Database", "before_relaxation": {"space_group": "R3c", "cell": {"a": 23.543, "c": 6.946}, "sites": [["Na", "18b", 0.0043, 0.465, 0], ["Na", "18b", 0.0636, 0.3544, 0.8247], ["Sr", "18b", 0.1475, 0.0087, 0.2852], ["Ge", "18b", 0.0008, 0.1892, 0.7867], ["S", "18b", 0.0023, 0.2504, 0.5418], ["S", "18b", 0.0067, 0.1022, 0.6912], ["S", "18b", 0.0779, 0.2486, 0.9951], ["S", "18b", 0.1849, 0.4273, 0.6203]]}}, "values": {"volume_Å3_per_atom": 22.61, "density_g_per_cm3": 3.07, "formation_energy_eV_per_atom": -1.268, "band_gap_eV": 2.63, "least_direct_gap_eV": 2.63, "magnetic_order": "none"}, "measured": ["Measured at an unlisted temperature: a = 23.543 Å and c = 6.946 Å (Wu et al., Chemical Science, 2019; COD 1550650). The relaxed volume is 2.4% smaller. In the measured cell, the relaxed fractional coordinates put every atom within 0.13 Å of its measured place."], "notes_on_the_results": {"notes": ["Relaxed Na₂SrGeS₄: space group R3c, 48 atoms in the primitive cell, 22.61 Å³ per atom, 3.07 g/cm³", "Neighbours: Na1 has 6 S at 2.79 to 2.93 Å [NaS₆ octahedron, angles 78 to 101°]. Na2 has 6 S at 2.79 to 3.22 Å. Sr has 7 S at 2.96 to 3.19 Å. Ge has 4 S (2 at 2.22, 1 at 2.23 and 1 at 2.25 Å) [GeS₄ tetrahedron, angles 103 to 114°]. S1 has 1 Ge at 2.25 Å, 5 Na at 2.84 to 3.22 Å and 1 Sr at 3.19 Å. S2 has 1 Ge at 2.22 Å and 3 Sr (1 at 2.96, 1 at 2.98 and 1 at 3.02 Å). S3 has 1 Ge at 2.22 Å, 4 Na at 2.79 to 3.14 Å and 1 Sr at 3.12 Å. S4 has 1 Ge at 2.23 Å, 3 Na (2 at 2.79 and 1 at 2.93 Å) and 2 Sr at 3.09 and 3.10 Å. The shortest Na–Na distance is 3.32 Å, Na–Ge 3.38 Å, Na–Sr 3.61 Å and Sr–Ge 3.63 Å.", "DFT ends in this structure both from the starting structure and from a learned potential's guess.", "Formation energy: −1.268 eV per atom, from bcc Na (space group Im-3m), fcc Sr (space group Fm-3m), Ge (space group Fd-3m) and orthorhombic S₈ (space group Fddd).", "Magnetism: no moments survive from a start with parallel spins.", "Band gap (PBE+D3): 2.63 eV, direct, at Γ."]}, "run_times": {"this_calculation": ["The learned potential PET-MAD, first guess at the structure, which DFT may not use (48 atoms): 16 s on 4 vCPUs (Intel Xeon).", "PBE+D3 single point, 2 runs (48 atoms, 8 k-points, spin-polarised): 1.9 min each on 4 vCPUs (Intel Xeon).", "PBE+D3 single point (48 atoms, 54 k-points): 43 s on 16 vCPUs (Intel Xeon).", "PBE+D3 relaxation, 2 runs (48 atoms): 20 s (7 k-points, 5 steps) and 25 s (8 k-points, 6 steps) on 16 vCPUs (AMD EPYC).", "PBE+D3 single point with band energies (48 atoms, 8 k-points, bands at 26 k-points): 1.8 min on 16 vCPUs (Intel Xeon).", "PBE+D3 single point with band energies (48 atoms, 8 k-points, bands at 3 k-points): 51 s on 4 vCPUs (Intel Xeon).", "s-dftd3, D3 dispersion energies at several volumes (48 atoms): 1 s on 4 vCPUs (Intel Xeon).", "Together these used 71 vCPU-minutes."]}}